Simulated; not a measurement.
{"formula": "V3PtBe8", "space_group": "P3m1", "property": "electric field gradients and quadrupole couplings", "method": {"name": "r²SCAN", "program": "dft", "known_error": "These runs use the DFT code's usual PAW data, as the ground state did."}, "notes": ["The gradients are for atoms at rest. Vzz is the tensor's principal value of largest size. A coupling is the size of eQVzz/h, for the isotope's tabulated quadrupole moment Q (Stone, IAEA, INDC(NDS)-0833, 2021). A site's number counts its element's sites in the structure's order.", "Spin–orbit coupling is left out, which can move the gradients at and beside Pt. In our tests it moved some heavy elements' by next to nothing, and Bi's in Bi₂Se₃ by over half.", "We haven't compared a gradient at Pt with measurement, so the known error doesn't cover it.", "The gradients are those of the magnetic state, whose order, uneven filling of the orbitals or slight distortion can give a site a gradient or an asymmetry that the structure's symmetry forbids. Where it makes a site's atoms differ, the largest is given. An NQR line leaves out the hyperfine field of that order, which would split it.", "The remaining notes are on the crystal's structure and ground state.", "r²SCAN can give a metal moments that are too large, or that the real one lacks, and can choose the wrong order."], "caution": "Some of these results are doubtful; see the notes after them.", "values": {"sites": {"V1": {"Vzz_1e21_V_per_m2": -3.01, "asymmetry": 0.0, "isotope": "51V", "quadrupole_coupling_size_MHz": 3.79, "highest_NQR_line_MHz": 0.811}, "V2": {"Vzz_1e21_V_per_m2": -0.34, "asymmetry": 0.0, "isotope": "51V", "quadrupole_coupling_size_MHz": 0.43, "highest_NQR_line_MHz": 0.092}, "V3": {"Vzz_1e21_V_per_m2": 1.53, "asymmetry": 0.0, "isotope": "51V", "quadrupole_coupling_size_MHz": 1.93, "highest_NQR_line_MHz": 0.414}, "Pt": {"Vzz_1e21_V_per_m2": 0.09, "asymmetry": 0.0, "Vzz_axis": "along c (towards a neighbouring V)"}, "Be1": {"Vzz_1e21_V_per_m2": 0.25, "asymmetry": 0.0, "isotope": "9Be", "quadrupole_coupling_size_MHz": 0.314, "highest_NQR_line_MHz": 0.157}, "Be2": {"Vzz_1e21_V_per_m2": -0.17, "asymmetry": 0.0, "isotope": "9Be", "quadrupole_coupling_size_MHz": 0.222, "highest_NQR_line_MHz": 0.111}, "Be3": {"Vzz_1e21_V_per_m2": 0.29, "asymmetry": 0.43, "isotope": "9Be", "quadrupole_coupling_size_MHz": 0.372, "highest_NQR_line_MHz": 0.192}, "Be4": {"Vzz_1e21_V_per_m2": 0.18, "asymmetry": 0.68, "isotope": "9Be", "quadrupole_coupling_size_MHz": 0.226, "highest_NQR_line_MHz": 0.121}}}, "structure": {"cell": {"a": 4.344, "c": 7.15}, "sites": [["V", "1a", 0, 0, 0], ["V", "1a", 0, 0, 0.3639], ["V", "1b", "1/3", "2/3", 0.4897], ["Pt", "1b", "1/3", "2/3", 0.8606], ["Be", "1c", "2/3", "1/3", 0.4358], ["Be", "1c", "2/3", "1/3", 0.9325], ["Be", "3d", 0.4981, 0.5019, 0.183], ["Be", "3d", 0.836, 0.164, 0.68]], "relaxed_in": "r²SCAN", "starting_structure": "a guess, made by putting other elements into another crystal's structure, and relaxing or resizing it with learned potentials"}, "ground_state": {"method": "r²SCAN", "program": "dft", "energy_above_hull_meV_per_atom": 0, "magnetic_order": "ferrimagnetic"}, "notes_on_the_results": {"notes": ["At Pt, a coarser mesh of k-points changes the gradient by 8%.", "By Löwdin's projections in the DFT code, Pt's d orbitals hold 8.66 electrons, and dxy + dx²−y² − (dxz + dyz)/2 − dz² is −0.01, with z along the axis of Vzz. These counts move charge from anions to cations, so they compare only between sites with like neighbours, and to about 0.03 electron. A positive imbalance makes Vzz more positive, but uneven p orbitals, which aren't counted, often outweigh it.", "The gradient at Pt is what is left of large parts that cancel.", "At V1, V2, V3, Be1, Be2, Be3 and Be4, a coarser mesh of k-points may change the gradient by up to a quarter, or by 0.04 × 10²¹ V/m² where it is small."]}, "run_times": {"this_property": ["r²SCAN single point with electric field gradients (12 atoms, 1,944 k-points, spin-polarised): 5.5 min on 4 vCPUs (Intel Xeon).", "r²SCAN single point with electric field gradients on a coarser k-mesh as a check (12 atoms, 972 k-points, spin-polarised): 65 s on 4 vCPUs (Intel Xeon).", "r²SCAN single point (12 atoms, 972 k-points, spin-polarised): 44 s on 16 vCPUs (Intel Xeon).", "Together these used 38 vCPU-minutes."]}}